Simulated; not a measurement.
{"material": "amorphous SiO₂/largely crystalline HfO₂ with an oxide layer of 50% Ce and 50% In", "family": "dipole layers between amorphous silica and largely crystalline hafnia", "design": {"dopant": "Ce", "codopant": "In", "share": 50}, "added_cations_1e14_per_cm2": {"Ce": 3.63, "In": 3.63}, "method": "Learned potentials made this structure. NEP89 quenched the two films, and PET-MAD relaxed them, and then, with every mass set to 25 u, melted the middle of the stack at 5000 K, held it at 3200 K for 4.5 ps, cooled it to 1400 K in 9 ps and then to 100 K, and relaxed it. r²SCAN at 500 eV (PAW, Γ point, dipole correction) then relaxed it for up to 12 steps, towards 0.12 eV/Å. Atoms tagged 0 stayed where the potentials put them, and those tagged 2 moved as one body. The undoped stacks' and crystalline oxides' values were calculated beforehand in the DFT code, with the same PAW files. A threshold shift is the vacuum step of a blank, which is the same stack with a layer of HfO₂, less this stack's.", "check_against_measurements": "This method missed its check: for six elements, differences between mean shifts were 0.32 V off, where 0.25 was allowed and predicting no change gives 0.44. That supports a large change's direction, and not its size. The other quantities are unchecked. No measured shift was compared for Ce. No measured shift was compared for In.", "limits": "There is no silicon channel, gate metal or fixed charge, and the layer was put at the interface by hand. The potentials have no explicit long-range electrostatics. PET-MAD's energies favour large dipoles more than r²SCAN's do, so it probably exaggerates differences between layers. The slab's free faces can set its gap. The melt's height is fixed by an assumed volume for each oxide, which the added thickness mostly repeats.", "note": "This is one small glass. Its step scatters from glass to glass by 0.6 to 1.2 V, depending on the layer, so only the mean of many is a prediction. A state's shares are as the DFT code divides it among the atoms, and another division would give other shares.", "zero_of_the_shifts": "The blank only adds HfO₂ to HfO₂, which should shift nothing, yet its vacuum step lies 0.26 ± 0.05 V from that of the stack with no layer, for an unknown cause. So the zero of these shifts is unsure by about that much, and those from the blank were mostly more negative than the measured ones.", "threshold_shift_of_all_cells_V": {"mean": -0.339, "standard_error": 0.061, "cells": 121, "mean_from_the_stack_with_no_layer": -0.083}, "r2SCAN": {"vacuum_step_hafnia_less_silica_eV": -1.862, "slab_gap_eV": 1.787, "highest_filled_state_shares": {"O": 0.95, "Si": 0.0, "Hf": 0.05, "Ce": 0.0, "In": 0.0}, "lowest_empty_state_shares": {"O": 0.05, "Si": 0.0, "Hf": 0.0, "Ce": 0.94, "In": 0.0}, "threshold_shift_V": 0.202, "largest_force_left_eV_per_angstrom": 0.068, "dopants": {"Ce": {"effective_coordination_number": 5.63, "oxygen_bond_angstrom": 2.251, "share_of_its_oxygens_on_Si": 0.16, "share_of_its_oxygens_on_Hf": 0.8}, "In": {"effective_coordination_number": 4.26, "oxygen_bond_angstrom": 2.095, "share_of_its_oxygens_on_Si": 0.12, "share_of_its_oxygens_on_Hf": 0.75}}, "Si_O_Si_bridges": 44, "oxygens_on_one_Si": 9, "O_O_bonds": 0}, "structure_from_the_learned_potentials": {"cell_angstrom": [10.5, 10.5, 29.0], "elements": "O O O O O O Si O O O O Si O Si O O O O O O Si Si O O O Si O O Si Si O O Si O O O Si Si O O O Si O Si O Si O O O O O Si Si Si O O Si Si O Si O Si O Si O O O Si O O O Si O Hf Hf O O Hf O Hf Hf O O Hf O O Hf O O O O O Hf Hf Hf O O O O O O Hf O Hf O O O Hf O Hf O Hf Hf Hf O O Hf O O O O O O Hf O O O O O O O O Hf O O O Hf Hf O O Hf Hf O O O O O O O Ce Ce O In O In O In O O O O Ce Ce In O O", "tags": "0111001010010010101010111001010000101100101101000110011100100100110111011222112211222222211111112221222212221112211111212111122211211221212221111111111111111111111111", "positions_angstrom": [[5.513, 0.102, 5.387], [9.837, 0.522, 9.649], [0.059, 6.499, 11.984], [5.742, 7.546, 12.829], [1.048, 9.253, 6.151], [4.401, 6.578, 8.276], [4.319, 3.282, 9.473], [0.268, 1.223, 5.346], [4.891, 0.327, 12.252], [9.171, 1.807, 7.332], [7.974, 6.078, 5.218], [4.454, 3.663, 15.155], [6.774, 4.021, 6.196], [9.333, 6.546, 7.96], [6.317, 2.43, 11.643], [2.059, 8.61, 8.465], [9.676, 8.8, 10.958], [5.366, 3.629, 8.278], [9.387, 6.582, 9.566], [2.837, 3.448, 8.838], [5.077, 7.71, 9.229], [8.251, 4.642, 5.997], [4.511, 4.178, 10.836], [8.079, 6.994, 11.865], [4.752, 3.365, 13.52], [6.03, 10.327, 8.402], [4.247, 4.987, 6.234], [6.381, 0.218, 9.945], [10.263, 1.562, 8.485], [2.455, 8.572, 10.006], [8.074, 7.434, 7.405], [4.642, 2.486, 5.979], [9.298, 1.867, 5.712], [9.106, 3.44, 5.275], [10.468, 0.546, 12.184], [2.879, 0.58, 5.886], [5.521, 1.127, 11.012], [1.563, 6.008, 11.594], [4.71, 0.629, 7.861], [7.489, 8.835, 5.291], [2.152, 1.064, 13.48], [4.408, 0.924, 6.271], [2.108, 7.135, 10.589], [1.094, 1.72, 12.444], [7.22, 0.104, 7.348], [5.482, 3.772, 12.1], [5.75, 8.758, 8.164], [9.016, 5.047, 7.386], [2.831, 7.26, 6.33], [1.785, 2.128, 11.014], [1.608, 9.757, 10.694], [1.318, 0.357, 6.267], [1.547, 7.996, 7.057], [1.577, 3.316, 9.914], [6.43, 5.063, 12.247], [1.415, 4.688, 10.7], [7.268, 7.373, 5.972], [4.265, 6.544, 6.654], [1.978, 0.204, 16.64], [5.257, 3.793, 6.665], [1.049, 0.831, 7.804], [6.521, 6.615, 11.775], [5.643, 7.14, 6.011], [7.098, 10.354, 5.736], [4.391, 1.785, 10.071], [4.068, 8.666, 10.093], [0.276, 7.023, 7.34], [0.023, 10.153, 10.839], [6.042, 6.926, 10.254], [0.227, 2.985, 9.089], [8.124, 0.929, 5.074], [9.441, 7.209, 11.063], [2.199, 0.005, 20.032], [0.463, 1.945, 23.495], [0.464, 7.2, 23.493], [5.716, 3.098, 23.917], [1.088, 2.46, 18.632], [5.688, 3.38, 18.57], [9.217, 8.349, 23.918], [9.214, 9.785, 22.389], [0.338, 0.985, 19.764], [9.201, 10.085, 20.27], [2.208, 8.347, 23.919], [7.463, 7.201, 23.498], [7.463, 0.695, 21.909], [3.963, 0.695, 21.907], [2.214, 4.534, 22.396], [5.714, 8.349, 23.926], [9.214, 5.907, 23.867], [5.731, 4.626, 20.278], [8.77, 0.998, 15.449], [5.839, 7.179, 20.085], [5.66, 8.55, 18.585], [0.383, 6.229, 19.776], [7.484, 0.836, 19.727], [7.289, 9.879, 18.288], [7.467, 3.422, 22.102], [3.964, 5.947, 21.911], [0.467, 5.938, 21.914], [2.173, 7.566, 16.437], [0.465, 3.412, 22.104], [3.963, 7.198, 23.498], [5.711, 0.657, 23.863], [2.212, 9.782, 22.388], [2.19, 5.249, 20.128], [0.463, 8.662, 22.095], [2.216, 5.905, 23.868], [5.715, 4.538, 22.392], [0.811, 8.069, 18.999], [4.129, 0.747, 19.736], [7.265, 2.076, 17.972], [5.713, 9.786, 22.394], [9.217, 4.536, 22.396], [7.512, 6.02, 19.802], [9.085, 7.291, 20.114], [9.288, 4.772, 20.198], [3.979, 0.423, 14.006], [5.697, 9.951, 20.28], [2.212, 3.094, 23.925], [5.789, 1.978, 20.05], [3.964, 3.42, 22.107], [10.143, 0.226, 17.977], [4.717, 5.177, 18.022], [4.076, 6.002, 19.772], [5.826, 3.462, 16.2], [9.212, 0.655, 23.862], [3.964, 8.669, 22.109], [0.463, 0.688, 21.91], [7.32, 4.697, 18.182], [0.585, 5.773, 14.893], [7.462, 5.948, 21.914], [3.866, 2.354, 18.402], [10.421, 0.201, 16.036], [9.214, 3.097, 23.922], [5.712, 5.907, 23.866], [9.123, 2.108, 19.812], [7.464, 1.951, 23.491], [2.436, 2.201, 16.874], [7.463, 8.669, 22.107], [2.212, 0.652, 23.86], [3.962, 1.947, 23.492], [6.257, 5.795, 16.612], [4.306, 10.086, 18.12], [5.32, 7.658, 16.66], [7.539, 6.756, 15.361], [7.378, 7.217, 18.086], [9.859, 8.706, 16.202], [0.33, 3.022, 12.965], [3.882, 8.988, 14.427], [2.761, 6.482, 14.938], [9.192, 8.663, 18.436], [2.512, 5.901, 12.883], [6.904, 1.57, 15.964], [0.568, 2.299, 16.064], [2.419, 8.998, 17.907], [4.871, 5.392, 15.122], [0.012, 3.801, 14.732], [5.956, 0.127, 14.89], [8.959, 4.263, 16.04], [3.689, 7.746, 19.002], [2.916, 3.998, 15.772], [6.002, 8.445, 14.678], [9.423, 3.558, 18.06], [9.541, 6.537, 15.959], [10.201, 5.745, 17.924], [4.022, 1.916, 15.467]]}, "structure_after_r2SCAN": {"cell_angstrom": [10.5, 10.5, 29.0], "elements": "O O O O O O Si O O O O Si O Si O O O O O O Si Si O O O Si O O Si Si O O Si O O O Si Si O O O Si O Si O Si O O O O O Si Si Si O O Si Si O Si O Si O Si O O O Si O O O Si O Hf Hf O O Hf O Hf Hf O O Hf O O Hf O O O O O Hf Hf Hf O O O O O O Hf O Hf O O O Hf O Hf O Hf Hf Hf O O Hf O O O O O O Hf O O O O O O O O Hf O O O Hf Hf O O Hf Hf O O O O O O O Ce Ce O In O In O In O O O O Ce Ce In O O", "tags": "0111001010010010101010111001010000101100101101000110011100100100110111011222112211222222211111112221222212221112211111212111122211211221212221111111111111111111111111", "positions_angstrom": [[5.513, 0.102, 5.387], [9.837, 0.538, 9.661], [-0.038, 6.39, 11.986], [5.622, 7.571, 12.732], [1.048, 9.253, 6.151], [4.401, 6.578, 8.276], [4.319, 3.317, 9.46], [0.268, 1.223, 5.346], [4.939, 0.482, 12.284], [9.171, 1.807, 7.332], [7.974, 6.078, 5.218], [4.62, 3.985, 15.011], [6.774, 4.021, 6.196], [9.333, 6.546, 7.96], [6.406, 2.521, 11.539], [2.059, 8.61, 8.465], [9.852, 8.817, 11.007], [5.366, 3.629, 8.278], [9.358, 6.639, 9.571], [2.837, 3.448, 8.838], [5.076, 7.712, 9.213], [8.251, 4.642, 5.997], [4.57, 4.269, 10.77], [8.053, 7.261, 11.861], [4.876, 3.561, 13.405], [6.03, 10.327, 8.402], [4.247, 4.987, 6.234], [6.378, 0.234, 9.948], [10.263, 1.562, 8.485], [2.452, 8.651, 10.002], [8.074, 7.434, 7.405], [4.642, 2.486, 5.979], [9.298, 1.867, 5.712], [9.106, 3.44, 5.275], [10.516, 0.618, 12.182], [2.879, 0.58, 5.886], [5.563, 1.208, 10.991], [1.508, 6.041, 11.556], [4.71, 0.629, 7.861], [7.489, 8.835, 5.291], [2.059, 1.293, 13.576], [4.408, 0.924, 6.271], [1.94, 7.318, 10.692], [1.053, 1.871, 12.428], [7.22, 0.104, 7.348], [5.605, 3.887, 11.977], [5.75, 8.758, 8.164], [9.016, 5.047, 7.386], [2.831, 7.26, 6.33], [1.818, 2.252, 11.041], [1.696, 9.93, 10.631], [1.318, 0.357, 6.267], [1.547, 7.996, 7.057], [1.568, 3.372, 9.88], [6.601, 5.142, 12.12], [1.418, 4.811, 10.54], [7.268, 7.373, 5.972], [4.265, 6.544, 6.654], [2.154, 0.666, 16.369], [5.257, 3.793, 6.665], [1.049, 0.831, 7.804], [6.542, 6.717, 11.726], [5.643, 7.14, 6.011], [7.098, 10.354, 5.736], [4.395, 1.835, 10.086], [4.065, 8.631, 10.107], [0.276, 7.023, 7.34], [0.099, 10.22, 10.838], [6.099, 6.954, 10.19], [0.219, 2.988, 9.087], [8.124, 0.929, 5.074], [9.448, 7.261, 11.065], [2.358, 0.458, 19.768], [0.63, 2.43, 23.211], [0.631, 7.685, 23.209], [5.883, 3.583, 23.632], [1.219, 2.95, 18.426], [5.835, 3.818, 18.327], [9.384, 8.835, 23.634], [9.382, 10.27, 22.105], [0.497, 1.424, 19.488], [9.363, 10.547, 19.983], [2.376, 8.833, 23.635], [7.63, 7.686, 23.214], [7.63, 1.181, 21.624], [4.13, 1.181, 21.622], [2.381, 5.019, 22.112], [5.881, 8.834, 23.642], [9.381, 6.392, 23.583], [5.883, 5.097, 20.006], [8.935, 1.457, 15.158], [6.008, 7.649, 19.768], [5.835, 8.996, 18.259], [0.545, 6.683, 19.487], [7.641, 1.284, 19.465], [7.448, 10.355, 17.971], [7.634, 3.907, 21.818], [4.131, 6.432, 21.627], [0.634, 6.424, 21.63], [2.245, 7.956, 16.115], [0.632, 3.898, 21.82], [4.13, 7.683, 23.214], [5.878, 1.143, 23.579], [2.38, 10.268, 22.104], [2.358, 5.732, 19.837], [0.631, 9.148, 21.811], [2.384, 6.391, 23.584], [5.882, 5.024, 22.108], [0.984, 8.503, 18.696], [4.289, 1.178, 19.454], [7.465, 2.531, 17.755], [5.88, 10.271, 22.11], [9.384, 5.021, 22.111], [7.689, 6.498, 19.523], [9.27, 7.762, 19.837], [9.45, 5.232, 19.919], [3.994, 0.738, 14.021], [5.878, 10.399, 19.986], [2.379, 3.58, 23.64], [5.95, 2.42, 19.791], [4.131, 3.906, 21.823], [10.326, 0.688, 17.67], [4.9, 5.625, 17.736], [4.248, 6.462, 19.471], [5.983, 3.779, 16.037], [9.38, 1.14, 23.578], [4.132, 9.154, 21.825], [0.63, 1.174, 21.626], [7.479, 5.136, 17.949], [0.71, 6.051, 14.742], [7.63, 6.433, 21.63], [3.984, 2.814, 18.211], [10.619, 0.673, 15.704], [9.381, 3.582, 23.637], [5.879, 6.392, 23.582], [9.29, 2.564, 19.56], [7.631, 2.437, 23.207], [2.52, 2.69, 16.707], [7.63, 9.155, 21.823], [2.379, 1.138, 23.576], [4.13, 2.433, 23.208], [6.498, 6.167, 16.32], [4.476, 10.534, 17.821], [5.542, 8.035, 16.358], [7.734, 7.211, 15.064], [7.598, 7.669, 17.789], [10.037, 9.177, 15.921], [0.203, 3.16, 12.826], [4.007, 9.302, 14.344], [2.906, 6.717, 14.746], [9.364, 9.144, 18.146], [2.519, 5.868, 12.784], [7.076, 1.897, 15.799], [0.641, 2.805, 15.907], [2.582, 9.411, 17.562], [5.069, 5.683, 14.902], [-0.093, 4.167, 14.477], [6.026, 0.469, 14.802], [8.895, 4.688, 15.788], [3.868, 8.192, 18.661], [3.096, 4.406, 15.629], [6.141, 8.822, 14.365], [9.541, 3.986, 17.803], [9.737, 7.029, 15.707], [10.346, 6.16, 17.639], [4.118, 2.294, 15.371]]}, "run_times": ["melt and quench of 2 cells with the learned potential PET-MAD, 64 runs (166 atoms): 2,064 to 6,425 s each on 4 vCPUs (AMD EPYC, Intel Xeon).", "r²SCAN relaxation, 127 runs (166 atoms): 439 to 4,465 s each on 16 vCPUs (AMD EPYC, Intel Xeon).", "HSE06 single point, 4 runs (166 atoms): 802 to 1,595 s each on 16 vCPUs (AMD EPYC, Intel Xeon).", "r²SCAN relaxation, with no result as it passed its time limit: 21,604 s on 16 vCPUs (AMD EPYC)."]}